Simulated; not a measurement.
{"formula": "KVO2(SO4)·3H2O", "space_group": "P2_1", "property": "surface energy and band edges", "of": {"face": "(0 0 1)", "termination": "OH, with O at 0.35 Å beneath it as cut"}, "method": {"name": "r²SCAN on a slab, with HSE06 for the band edges that are marked so", "program": "dft", "known_error": "In our tests on ten faces, ionisation energies were on average 0.4 eV off in HSE06 and 0.8 in r²SCAN, and up to 1.1 and 1.7 too low (MgO), and seven faces' affinities 0.3 and 0.4 eV off on average, and up to 0.9 and 1.2; the surface energy is untested."}, "notes": ["The band edges are the crystal's own, and leave out the face's states in the gap.", "The cut breaks 10.0 K–O (2.75 to 3.01 Å) bonds per nm², besides 6.7 H···O (1.88 to 2.05 Å) hydrogen bonds, for the two new faces together.", "The slab is bare and stoichiometric. A learned potential (PET-OMat) chose its cut and starting positions, from which r²SCAN relaxed it, with its middle held. A reconstruction may have been missed.", "The remaining notes are on the crystal's structure and ground state.", "In a chromate or an alkali metal's vanadate, the gap in r²SCAN can be too wide, as four were by 15 to 23% in our tests."], "structure": {"cell": {"a": 6.199, "b": 9.666, "c": 6.536, "beta": 107.1}, "sites": [["K", "2a", 0.1963, 0, 0.1868], ["V", "2a", 0.1162, 0.3459, 0.3747], ["H", "2a", 0.0368, 0.1131, 0.6584], ["H", "2a", 0.1841, 0.6174, 0.2606], ["H", "2a", 0.2677, 0.5583, 0.6941], ["H", "2a", 0.3095, 0.4229, 0.8201], ["H", "2a", 0.3914, 0.6937, 0.0764], ["H", "2a", 0.4722, 0.2015, 0.6862], ["S", "2a", 0.4189, 0.8516, 0.7338], ["O", "2a", 0.0418, 0.2903, 0.1325], ["O", "2a", 0.0571, 0.5579, 0.2744], ["O", "2a", 0.1834, 0.2048, 0.5209], ["O", "2a", 0.1849, 0.8739, 0.5833], ["O", "2a", 0.2059, 0.4654, 0.6939], ["O", "2a", 0.3765, 0.716, 0.2162], ["O", "2a", 0.4328, 0.3993, 0.3982], ["O", "2a", 0.4535, 0.7044, 0.7852], ["O", "2a", 0.4555, 0.9378, 0.9228]], "relaxed_in": "r²SCAN", "starting_structure": "a calculated one from the Materials Project", "slab": {"atoms": 108, "thickness_A": 18.7, "surface_cell": {"a": 6.2, "b": 9.67, "gamma": 90.0}}}, "values": {"surface_energy_J_per_m2": 0.23, "ionisation_energy_eV": 7.66, "electron_affinity_eV": 4.37, "ionisation_energy_hse06_eV": 8.51, "electron_affinity_hse06_eV": 3.83, "gap_at_face_eV": 2.95, "filled_surface_states_above_valence_top_eV": 0.35, "tensile_surface_stress_averaged_over_directions_N_per_m": 0.4, "outer_atoms_move_out_from_slab_middle_A": {"H": -0.08, "O": 0.06}}, "ground_state": {"method": "r²SCAN", "program": "dft", "energy_above_hull_meV_per_atom": 3, "magnetic_order": "none"}, "run_times": {"this_property": ["The learned potential PET-OMat, first guess at the structure, which DFT may not use (36 atoms): 19 s on 4 vCPUs (AMD EPYC).", "The learned potential PET-OMat, screening and relaxations of candidate slabs, 5 runs: from 2.9 min (at most 128 atoms, 1 face) to 18 min (at most 128 atoms, 12 faces) on 16 vCPUs, summing to 34 min.", "r²SCAN relaxation in a fixed cell, 6 runs (cell with vacuum): from 40 s (72 atoms, 6 k-points, 8 steps) to 91 s (108 atoms, 9 k-points, 9 steps) on 16 vCPUs (AMD EPYC), summing to 6.2 min.", "r²SCAN single point, 16 runs: from 11 s (36 atoms, 48 k-points) to 3.9 min (108 atoms, 81 k-points, cell with vacuum) on 16 vCPUs (AMD EPYC), summing to 11 min.", "r²SCAN single point with band energies, 3 runs (108 atoms, cell with vacuum): from 61 s (12 k-points, bands at 14 k-points) to 1.7 min (25 k-points, bands at 20 k-points) on 16 vCPUs (AMD EPYC), summing to 3.8 min.", "r²SCAN single point with band energies, 2 runs (36 atoms, bands at 1 k-point): 21 s (20 k-points) and 22 s (24 k-points) on 4 vCPUs (AMD EPYC).", "HSE06 single point with band energies (36 atoms, 20 k-points, bands at 3 k-points): 26 s on 16 vCPUs (AMD EPYC).", "HSE06 single point, 3 runs (72 atoms, cell with vacuum): from 54 s (4 k-points) to 99 s (9 k-points) on 16 vCPUs (AMD EPYC), summing to 3.7 min.", "Together these used 16 vCPU-hours.", "These runs were for 3 cuts of its faces together."]}}